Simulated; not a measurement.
{"material": "amorphous SiO₂/largely crystalline HfO₂ with an oxide layer of 75% Gd and 25% Ge", "family": "dipole layers between amorphous silica and largely crystalline hafnia", "design": {"dopant": "Ge", "codopant": "Gd", "share": 75}, "added_cations_1e14_per_cm2": {"Gd": 5.44, "Ge": 1.81}, "method": "Learned potentials made this structure. NEP89 quenched the two films, and PET-MAD relaxed them, and then, with every mass set to 25 u, melted the middle of the stack at 5000 K, held it at 3200 K for 4.5 ps, cooled it to 1400 K in 9 ps and then to 100 K, and relaxed it. r²SCAN in VASP at 420 eV (PAW, Γ point, dipole correction) then relaxed it for up to 12 steps, towards 0.12 eV/Å. Atoms tagged 0 stayed where the potentials put them, and those tagged 2 moved as one body. A threshold shift is the vacuum step of a blank, which is the same stack with a layer of HfO₂, less this stack's. The learned potential is poor for open 4f shells, so it melted Y in place of Gd, and only the DFT relaxation tells the two apart. There Gd is trivalent, with its 4f electrons held in the core, so their levels are left out of the gap. Our DFT code has no PAW file of Eu, Gd or Yb with 4f in the core, so VASP calculated these cells. The undoped ones are our DFT code's.", "check_against_measurements": "This method missed its check: for six elements, differences between mean shifts were 0.32 V off, where 0.25 was allowed and predicting no change gives 0.44. That supports a large change's direction, and not its size. The other quantities are unchecked. Measured with Gd alone, in other stacks: about −0.35 V from a cap of unknown dose, though +0.11 V without the gate's silicon overlayer (Caraveo-Frescas et al., Applied Physics Letters, 2012). No measured shift was compared for Ge.", "limits": "There is no silicon channel, gate metal or fixed charge, and the layer was put at the interface by hand. The potentials have no explicit long-range electrostatics. PET-MAD's energies favour large dipoles more than r²SCAN's do, so it probably exaggerates differences between layers. The slab's free faces can set its gap. The melt's height is fixed by an assumed volume for each oxide, which the added thickness mostly repeats.", "note": "This is one small glass. Its step scatters from glass to glass by 0.6 to 1.2 V, depending on the layer, so only the mean of many is a prediction. A state's shares are of its weight inside VASP's PAW spheres, and another division would give other shares.", "zero_of_the_shifts": "The blank only adds HfO₂ to HfO₂, which should shift nothing, yet its vacuum step lies 0.26 ± 0.05 V from that of the stack with no layer, for an unknown cause. So the zero of these shifts is unsure by about that much, and those from the blank were mostly more negative than the measured ones.", "threshold_shift_of_all_cells_V": {"mean": -0.382, "standard_error": 0.074, "cells": 127, "mean_from_the_stack_with_no_layer": -0.122}, "r2SCAN": {"vacuum_step_hafnia_less_silica_eV": -1.08, "slab_gap_eV": 4.181, "highest_filled_state_shares": {"O": 0.89, "Si": 0.0, "Hf": 0.05, "Ge": 0.01, "Gd": 0.04}, "lowest_empty_state_shares": {"O": 0.25, "Si": 0.01, "Hf": 0.53, "Ge": 0.07, "Gd": 0.14}, "threshold_shift_V": -0.615, "largest_force_left_eV_per_angstrom": 0.29, "dopants": {"Gd": {"effective_coordination_number": 5.61, "oxygen_bond_angstrom": 2.298, "share_of_its_oxygens_on_Si": 0.25, "share_of_its_oxygens_on_Hf": 0.75}, "Ge": {"effective_coordination_number": 3.89, "oxygen_bond_angstrom": 1.769, "share_of_its_oxygens_on_Si": 0.12, "share_of_its_oxygens_on_Hf": 0.5}}, "Si_O_Si_bridges": 44, "oxygens_on_one_Si": 8, "O_O_bonds": 0}, "structure_from_the_learned_potentials": {"cell_angstrom": [10.5, 10.5, 29.0], "elements": "O O O O O Si Si O O O O O O O Si O O Si O O O Si Si Si Si O O Si O O O Si O Si O O O O O O O Si O O O Si O Si O O Si Si O O Si O Si O O Si Si O O O Si O Si O O Si O Si O O O O Hf Hf O Hf Hf O O O O O O O O Hf O O Hf Hf O Hf O Hf Hf O O O Hf O Hf Hf O Hf O Hf O O O O Hf O Hf Hf O Hf O Hf O Hf O O O O O O O O O O O O O O O Hf Hf Hf O O O O O Ge O O O Gd Gd O O Gd Gd Gd O Ge O O O O Gd", "tags": "000100001100000111100001011101001111100100100110101111101101001110011110211212212211111222212122211111211222112122121222111211122212112221212112111111111111111111111", "positions_angstrom": [[8.595, 2.858, 5.102], [7.49, 2.323, 7.413], [4.572, 2.184, 7.697], [1.635, 6.496, 12.137], [8.938, 7.068, 8.354], [7.246, 3.088, 6.004], [4.482, 1.883, 6.108], [7.182, 4.684, 6.286], [5.293, 3.318, 12.263], [4.866, 0.191, 9.261], [0.291, 10.341, 7.767], [3.583, 8.041, 5.651], [9.866, 8.601, 6.061], [5.073, 6.066, 6.215], [10.054, 2.414, 5.705], [10.192, 4.745, 11.419], [10.152, 7.697, 18.243], [4.85, 1.814, 9.234], [2.295, 0.008, 10.057], [5.875, 2.416, 5.424], [7.478, 7.368, 6.252], [3.532, 6.531, 6.255], [8.811, 2.454, 8.335], [1.949, 7.533, 13.384], [6.568, 6.095, 6.789], [8.96, 3.717, 9.294], [3.677, 0.144, 12.234], [2.766, 1.046, 11.229], [2.935, 6.519, 7.775], [3.236, 4.827, 9.923], [10.207, 0.818, 5.367], [3.209, 9.513, 6.238], [10.149, 0.467, 14.648], [8.878, 8.584, 11.108], [0.878, 8.75, 13.594], [1.905, 2.039, 12.157], [8.967, 1.14, 9.24], [2.65, 5.409, 5.441], [6.499, 6.269, 8.41], [6.129, 2.565, 9.861], [4.184, 0.282, 5.863], [2.167, 3.931, 5.982], [1.023, 6.004, 9.528], [8.343, 9.506, 7.88], [10.048, 2.59, 7.315], [7.695, 6.74, 9.393], [7.679, 1.072, 17.933], [9.527, 10.202, 8.777], [7.864, 5.611, 10.521], [0.786, 3.398, 5.278], [0.762, 9.774, 14.898], [4.285, 9.14, 12.11], [9.845, 9.462, 10.153], [4.048, 8.653, 10.544], [0.44, 6.168, 11.04], [2.064, 4.099, 7.616], [3.57, 9.705, 9.357], [2.021, 6.82, 14.823], [1.741, 9.798, 5.643], [8.754, 4.294, 10.777], [8.673, 8.107, 7.085], [3.147, 9.31, 7.84], [9.842, 7.312, 11.392], [3.478, 8.106, 13.098], [7.032, 10.313, 12.824], [3.262, 2.797, 5.577], [2.335, 5.307, 8.687], [7.544, 8.09, 10.293], [6.654, 0.972, 11.766], [6.474, 2.565, 11.489], [8.35, 9.416, 12.393], [0.245, 10.005, 6.177], [3.997, 2.627, 23.831], [10.323, 2.605, 20.216], [7.328, 2.81, 16.13], [1.556, 2.626, 23.891], [8.994, 0.921, 19.706], [2.705, 4.375, 23.466], [9.205, 7.875, 21.877], [0.983, 9.489, 18.454], [0.116, 6.125, 22.367], [9.246, 9.63, 23.827], [2.612, 5.883, 19.724], [4.272, 5.46, 15.36], [10.331, 0.74, 18.161], [5.147, 2.558, 20.208], [9.91, 2.743, 16.025], [9.245, 2.63, 23.83], [6.804, 2.628, 23.884], [2.704, 0.875, 23.465], [6.485, 0.878, 22.066], [4.825, 9.694, 16.157], [7.951, 4.377, 23.458], [3.908, 4.307, 19.801], [1.555, 9.624, 23.89], [0.118, 2.627, 22.361], [9.208, 0.884, 21.873], [8.407, 0.935, 15.809], [3.71, 0.841, 19.712], [5.013, 9.671, 20.011], [2.132, 4.186, 13.922], [7.861, 9.738, 19.884], [2.704, 7.874, 23.467], [7.59, 7.827, 18.284], [1.067, 6.141, 18.475], [5.366, 6.128, 22.357], [6.481, 4.378, 22.067], [7.952, 7.876, 23.459], [7.808, 4.433, 17.974], [6.462, 2.705, 18.355], [3.957, 0.878, 21.879], [2.17, 0.123, 14.925], [6.805, 6.128, 23.883], [3.998, 9.63, 23.837], [8.862, 7.91, 19.85], [3.956, 7.881, 21.88], [3.688, 7.887, 19.695], [7.954, 0.878, 23.457], [1.233, 0.876, 22.075], [0.12, 9.625, 22.36], [10.396, 6.13, 20.26], [9.059, 4.371, 19.808], [2.695, 2.725, 19.399], [5.367, 2.627, 22.358], [5.203, 4.378, 18.254], [9.186, 5.511, 15.715], [10.365, 4.457, 18.29], [1.231, 4.378, 22.08], [1.557, 6.125, 23.898], [4.0, 6.128, 23.834], [2.232, 7.856, 18.194], [6.805, 9.628, 23.885], [5.108, 6.178, 20.207], [2.499, 9.648, 19.968], [9.202, 4.383, 21.875], [3.953, 4.381, 21.877], [9.246, 6.127, 23.838], [7.817, 6.045, 19.964], [1.233, 7.872, 22.078], [3.583, 0.725, 16.353], [5.366, 9.628, 22.361], [6.393, 6.15, 18.416], [7.793, 2.684, 19.872], [6.482, 7.878, 22.068], [6.661, 6.649, 16.355], [0.41, 9.035, 16.272], [4.933, 1.255, 17.959], [2.592, 5.166, 15.326], [4.916, 7.636, 18.086], [7.948, 3.26, 11.711], [7.295, 0.572, 14.209], [1.154, 2.246, 14.379], [1.057, 2.638, 17.889], [2.45, 0.416, 17.894], [2.49, 2.446, 16.071], [8.771, 7.601, 16.39], [6.401, 9.689, 18.064], [4.819, 7.485, 15.793], [3.635, 2.15, 10.337], [8.641, 4.03, 16.357], [7.95, 9.59, 16.309], [1.879, 5.022, 16.926], [10.356, 9.543, 20.18], [5.779, 9.216, 12.754], [3.307, 3.968, 11.866]]}, "structure_after_r2SCAN": {"cell_angstrom": [10.5, 10.5, 29.0], "elements": "O O O O O Si Si O O O O O O O Si O O Si O O O Si Si Si Si O O Si O O O Si O Si O O O O O O O Si O O O Si O Si O O Si Si O O Si O Si O O Si Si O O O Si O Si O O Si O Si O O O O Hf Hf O Hf Hf O O O O O O O O Hf O O Hf Hf O Hf O Hf Hf O O O Hf O Hf Hf O Hf O Hf O O O O Hf O Hf Hf O Hf O Hf O Hf O O O O O O O O O O O O O O O Hf Hf Hf O O O O O Ge O O O Gd Gd O O Gd Gd Gd O Ge O O O O Gd", "tags": "000100001100000111100001011101001111100100100110101111101101001110011110211212212211111222212122211111211222112122121222111211122212112221212112111111111111111111111", "positions_angstrom": [[8.595, 2.858, 5.102], [7.49, 2.323, 7.413], [4.572, 2.184, 7.697], [1.743, 6.274, 12.027], [8.938, 7.068, 8.354], [7.246, 3.088, 6.004], [4.482, 1.883, 6.108], [7.182, 4.684, 6.286], [5.379, 3.11, 12.265], [4.954, 0.121, 9.197], [0.291, 10.341, 7.767], [3.583, 8.041, 5.651], [9.866, 8.601, 6.061], [5.073, 6.066, 6.215], [10.054, 2.414, 5.705], [10.195, 4.675, 11.382], [10.407, 7.257, 17.92], [4.928, 1.747, 9.195], [2.37, -0.093, 10.011], [5.875, 2.416, 5.424], [7.478, 7.368, 6.252], [3.532, 6.531, 6.255], [8.811, 2.454, 8.335], [2.115, 7.288, 13.26], [6.568, 6.095, 6.789], [8.933, 3.738, 9.26], [3.769, 0.018, 12.154], [2.854, 0.943, 11.159], [2.935, 6.519, 7.775], [3.28, 4.814, 9.881], [10.207, 0.818, 5.367], [3.209, 9.513, 6.238], [10.281, 0.106, 14.461], [8.964, 8.51, 11.07], [1.0, 8.456, 13.396], [1.933, 1.916, 12.016], [8.983, 1.143, 9.247], [2.65, 5.409, 5.441], [6.499, 6.269, 8.41], [6.216, 2.476, 9.827], [4.184, 0.282, 5.863], [2.167, 3.931, 5.982], [1.004, 5.94, 9.472], [8.343, 9.506, 7.88], [10.048, 2.59, 7.315], [7.705, 6.706, 9.394], [7.887, 0.633, 17.639], [9.527, 10.202, 8.777], [7.85, 5.578, 10.537], [0.786, 3.398, 5.278], [0.937, 9.476, 14.691], [4.379, 9.011, 12.011], [9.89, 9.428, 10.122], [4.144, 8.547, 10.444], [0.473, 6.064, 10.995], [2.064, 4.099, 7.616], [3.653, 9.641, 9.317], [2.248, 6.569, 14.69], [1.741, 9.798, 5.643], [8.746, 4.256, 10.765], [8.673, 8.107, 7.085], [3.147, 9.31, 7.84], [9.922, 7.239, 11.352], [3.615, 7.908, 12.954], [7.111, 10.164, 12.74], [3.262, 2.797, 5.577], [2.335, 5.307, 8.687], [7.592, 8.054, 10.295], [6.795, 0.822, 11.661], [6.559, 2.418, 11.454], [8.457, 9.299, 12.378], [0.245, 10.005, 6.177], [4.282, 2.176, 23.471], [10.596, 2.166, 19.848], [7.472, 2.423, 15.899], [1.841, 2.175, 23.531], [9.224, 0.483, 19.378], [2.99, 3.925, 23.106], [9.49, 7.424, 21.517], [1.249, 9.079, 18.133], [0.402, 5.674, 22.007], [9.531, 9.18, 23.467], [2.893, 5.448, 19.414], [4.445, 5.051, 14.777], [10.522, 0.289, 17.826], [5.438, 2.142, 19.863], [10.047, 2.346, 15.813], [9.53, 2.179, 23.469], [7.089, 2.177, 23.524], [2.989, 0.424, 23.104], [6.77, 0.427, 21.706], [4.952, 9.291, 15.842], [8.236, 3.926, 23.098], [4.174, 3.878, 19.47], [1.84, 9.173, 23.53], [0.403, 2.176, 22.001], [9.493, 0.433, 21.513], [8.596, 0.557, 15.63], [3.977, 0.402, 19.386], [5.281, 9.22, 19.684], [2.07, 3.965, 13.733], [8.14, 9.292, 19.531], [2.989, 7.423, 23.107], [7.846, 7.376, 17.953], [1.323, 5.739, 18.207], [5.652, 5.677, 21.997], [6.766, 3.927, 21.707], [8.237, 7.426, 23.099], [8.04, 4.068, 17.671], [6.692, 2.29, 18.035], [4.242, 0.427, 21.519], [2.328, -0.172, 14.685], [7.09, 5.677, 23.522], [4.283, 9.179, 23.476], [9.125, 7.481, 19.513], [4.241, 7.431, 21.52], [3.943, 7.454, 19.373], [8.239, 0.427, 23.096], [1.518, 0.426, 21.715], [0.405, 9.174, 22.0], [10.662, 5.695, 19.939], [9.299, 3.961, 19.471], [2.977, 2.28, 19.133], [5.652, 2.176, 21.998], [5.447, 3.96, 17.912], [9.36, 5.057, 15.274], [10.598, 4.088, 17.963], [1.516, 3.927, 21.72], [1.842, 5.674, 23.537], [4.285, 5.677, 23.473], [2.471, 7.436, 17.926], [7.09, 9.177, 23.525], [5.386, 5.733, 19.864], [2.782, 9.233, 19.643], [9.487, 3.933, 21.514], [4.238, 3.931, 21.517], [9.531, 5.676, 23.478], [8.082, 5.628, 19.647], [1.518, 7.421, 21.718], [3.807, 0.391, 16.049], [5.651, 9.178, 22.001], [6.64, 5.725, 18.102], [8.073, 2.27, 19.504], [6.768, 7.428, 21.708], [6.884, 6.213, 16.042], [0.691, 8.694, 16.056], [5.168, 0.85, 17.635], [2.767, 4.851, 15.072], [5.145, 7.188, 17.747], [7.997, 3.176, 11.69], [7.314, 0.396, 14.137], [1.27, 1.947, 14.2], [1.265, 2.203, 17.666], [2.681, 0.036, 17.592], [2.745, 2.118, 15.804], [9.028, 7.16, 16.054], [6.599, 9.226, 17.718], [5.043, 7.068, 15.416], [3.724, 2.06, 10.294], [8.79, 3.649, 16.04], [8.156, 9.158, 15.952], [2.2, 4.657, 16.707], [10.633, 9.093, 19.847], [5.874, 9.067, 12.635], [3.427, 3.893, 11.826]]}, "run_times": ["melt and quench of 2 cells with the learned potential PET-MAD, 64 runs (165 atoms): 3,140 to 6,475 s each on 4 vCPUs (AMD EPYC, Intel Xeon).", "r²SCAN relaxation in VASP, 128 runs (165 atoms): 1,196 to 7,557 s each on 16 vCPUs (AMD EPYC, Intel Xeon).", "HSE06 single point in VASP, 4 runs (165 atoms): 1,632 to 2,377 s each on 16 vCPUs (AMD EPYC)."]}